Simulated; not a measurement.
{"formula": "Sr2Pd4Al5", "space_group": "Pnma", "property": "Bader charges", "method": {"name": "r²SCAN, with Bader's analysis of the density", "program": "our DFT code", "known_error": "In our tests on over 100 crystals, our DFT code's and VASP's mean charges of an element differed by 0.01 e in the median, and by about 0.3 e at most, in perchlorates, where our DFT code's match a calculation with all the electrons."}, "notes": ["Sites are numbered by element in the order of the structure's list, and are given only where an element's atoms differ by 0.05 e or more.", "A Bader charge is not an oxidation state: in a salt it's usually smaller, and in an alloy it also counts how the atoms share the space.", "Our own script averages the atoms' charges, and gives any maximum of the density on a bond between two like atoms of a non-metal or metalloid to those atoms.", "Electrons between the atoms, as in an electride, count as an atom's unless the density has a maximum there."], "values": {"mean_charges_e": {"Sr": 1.37, "Pd": -2.29, "Al": 1.28}, "charges_of_unlike_sites_e": {"Pd1": -2.44, "Pd2": -2.42, "Pd3": -2.46, "Pd4": -1.82, "Al1": 1.36, "Al2": 1.42, "Al3": 1.07, "Al4": 1.18, "Al5": 1.38}, "mean_basin_volumes_Å3": {"Sr": 19.6, "Pd": 30.1, "Al": 11.5}}, "structure": {"cell": {"a": 18.235, "b": 4.324, "c": 11.009}, "sites": [["Sr", "4c", 0.0071, 0.25, 0.2397], ["Sr", "4c", 0.3076, 0.25, 0.6676], ["Pd", "4c", 0.1372, 0.25, 0.722], ["Pd", "4c", 0.2438, 0.25, 0.9357], ["Pd", "4c", 0.4094, 0.25, 0.9212], ["Pd", "4c", 0.4521, 0.25, 0.5142], ["Al", "4c", 0.0463, 0.25, 0.5426], ["Al", "4c", 0.1009, 0.25, 0.9507], ["Al", "4c", 0.1783, 0.25, 0.4362], ["Al", "4c", 0.326, 0.25, 0.3595], ["Al", "4c", 0.3362, 0.25, 0.1094]], "relaxed_in": "r²SCAN", "starting_structure": "a calculated one from the Materials Project"}, "ground_state": {"method": "r²SCAN", "program": "our DFT code", "energy_above_hull_meV_per_atom": 0, "magnetic_order": "none"}, "run_times": {"this_property": ["Our DFT code, r²SCAN single point with Bader charges (44 atoms, 108 k-points): 1.9 min on 16 vCPUs (AMD EPYC)."]}}